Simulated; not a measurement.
{"defect": "a vacancy of Si", "place": "7.5 Å into the Si from interface 1, the (001) interface of Si₀.₅Ge₀.₅ under Si", "stack": "Si₀.₅Ge₀.₅ on Si(001)", "series": ["the Si vacancy in a stack of Si₀.₅Ge₀.₅ on Si(001), by its depth at interface 1, the (001) interface of Si₀.₅Ge₀.₅ under Si"], "model": "The clean cell has 240 atoms and is 12.2 × 12.2 Å in the plane. It repeats 17 Å of Si₀.₅Ge₀.₅ and 16 Å of Si, with no vacuum. The cell is a coherent (001) superlattice of 17 Å of Si₀.₅Ge₀.₅ and 16 Å of Si, with Si's r²SCAN lattice constant in the plane (a = 5.444 Å). The Si₀.₅Ge₀.₅ is compressed by 1.9%. The alloy is quasi-random, with nearly its mean composition in each plane, and its band edges are those of a small cell that was chosen to match larger random ones'. It was built from the ideal lattices, and r²SCAN relaxed its atoms and, with the alloy ordered, its period.", "method": "Plane-wave PAW DFT in our DFT code, with waves that fade out about a cutoff of 510 eV and end at 561, the one k-point (¼, ¼, ¼) and 0.01 eV of Gaussian smearing. The meta-GGA r²SCAN and the screened hybrid HSE06 each relaxed all the atoms, at a fixed lattice. The learned potential PET-MAD, which knows no charge, relaxed 64 starts near this site and proposed 32 forms. Rough neutral single points, and then the relaxed states' orbitals, suggested which charges could be stable with the Fermi level between about -0.5 and 1.1 eV on HSE06's scale below. No charge past ±4 was tried, nor past ±2 in a cell that differs from the clean one only by an O atom or an added H. r²SCAN relaxed the likeliest forms, and some that were built by rule, with the charge +2, +1, 0, −1, −2, −3 or −4. In each charge that it held, it also relaxed any new form among the lowest two that another learned potential found from those forms and 32 or more distortions. That search had two rounds, whose starts and forms are counted together, repeats included. The second had more and other distortions, and handed up to twice as many forms to r²SCAN. HSE06 relaxed the lowest of them and further starts, with the charge +2, +1, 0, −1 or −2. Each charge's lowest state was then solved again, in every functional, with a free spin and a search for lower electronic states. A charge counts only if it stays at the defect. Its periodic images are removed by this study's own solution of Komsa and Pasquarello's model, with a Gaussian charge and a fitted dipole between layers of calculated permittivity, lined up at the far atoms. As a check, HSE06 relaxed each state again in a cell of twice the area, without that search. A layer's band edges are calculated apart, in the same functional on a k-mesh, and lined up by the potential at its inner atoms. They are the bulk material's, and lack a thin layer's confinement, though a monolayer's are those of the lone sheet. A crystal's have r²SCAN's shift from spin–orbit coupling, which nothing else has, and a glass's lie in the tails of its bands. No energy has vibrations or temperature.", "known_errors": "Against 10 measured levels of dangling bonds at Si and SiC under SiO₂, HSE06 was 0.58 eV off on average (28% of the gap). That failed our check, as it did no better between like cases than predicting no change. On Si its +1/0 levels were on average 0.31 eV too low (28%), and its 0/−1 levels 0.13 eV too high (12%). On SiC those of a C adatom over a second-layer C, which may not be the measured centre, were 2.01 eV too high (62%). Against 46 measured levels of main-group defects in bulk crystals, placed in the middle of such stacks' channels, HSE06 gave a value for 43, and was 0.13 eV off on average (7% of the gap). That missed our marks, but beat predicting no change between like cases. Against 24 measured levels of transition metals placed likewise, HSE06 was 0.18 eV off on average (13% of the gap). That passed our check. Against 7 measured valence offsets of heterojunctions, HSE06 was 0.12 eV off on average (23% of their size). That missed our marks, but beat predicting no change between like cases. HSE06's isotropic hyperfine couplings were a median of 22% from 9 measured ones. That missed our marks, but beat predicting no change between like cases. This stack's HSE06 barrier for holes from Si₀.₅Ge₀.₅ into Si, as a mean over its interfaces, is 0.15 eV (42%) over one laboratory's measurement. A 4×4 k-mesh moved r²SCAN's formation energies of seven defects by up to 0.03 eV (about 1%) in a stack on Si that is 12 Å wide, and a Si vacancy's by 0.18 eV (about 5%) in one of 11 Å. The search for forms had one round unless the method says two, and it can miss a lower one, above all in a glass. After one round, a harder search put some charge over 0.1 eV lower in r²SCAN in 18 of 70 random defects, by 0.55 eV on average (19% of those formation energies) and up to 1.3. After two, a third round did so in 8 of 50 others, by 0.47 eV on average (23% of those formation energies) and up to 1.0. A state with fewer than two unpaired electrons had our DFT code's light search for lower electronic states, and its standard one lowered none of 180 such states. In 139 defects, VASP's r²SCAN levels on the same structures differed by 0.02 eV on average (0.8% of the first layer's HSE06 gap).", "notes": ["In HSE06 the conduction band of Si reaches into the gap of Si₀.₅Ge₀.₅, to 0.61 eV, so a level or a Fermi level over that lies in that band.", "At a level outside the gap of Si₀.₅Ge₀.₅, one of the two charges would in time give its carrier to those bands. It stays at the defect here, since this thin cell's gap is wider or its own atoms hold it."], "conventions": "Edges, levels and orbitals count from each functional's own valence edge of Si₀.₅Ge₀.₅, where that layer comes nearest to the defect. A formation energy has the Fermi level there, and exchanges atoms with Si. A solid element has its r²SCAN structure, a dense k-mesh, and no spin unless it's Cr, Mn, Fe, Co or Ni. Atoms keep their numbers in the clean stack. The near atoms' places count from the defect's centre, with z across the layers. Each is at its periodic image nearest that, so a bond may cross the cell's edge. An IAO charge is an atom's charge in our DFT code's intrinsic atomic orbitals. A distortion includes any shift of whole layers against each other, which so small a cell can exaggerate.", "the_site_in_the_clean_stack_in_HSE06": {"atoms": [{"atom": "Si178", "bonds_angstrom": ["Si 2.356", "Si 2.356", "Si 2.356", "Si 2.357"], "bond_angles_degrees": [109.3, 109.4, 109.5, 109.5, 109.6, 109.6], "iao_charge": 0.0}], "distances_between_its_neighbours_angstrom": [3.84, 3.85, 3.85, 3.85, 3.85, 3.85]}, "band_edges_eV": {"HSE06": {"Si₀.₅Ge₀.₅": {"valence": 0.0, "conduction": 0.73}, "Si": {"valence": -0.51, "conduction": 0.61}}, "HISS": {"Si₀.₅Ge₀.₅": {"valence": 0.0, "conduction": 0.98}, "Si": {"valence": -0.55, "conduction": 0.86}}, "TASK": {"Si₀.₅Ge₀.₅": {"valence": 0.0, "conduction": 0.72}, "Si": {"valence": -0.49, "conduction": 0.51}}, "r²SCAN": {"Si₀.₅Ge₀.₅": {"valence": 0.0, "conduction": 0.42}, "Si": {"valence": -0.48, "conduction": 0.28}}, "G₀W₀ from HSE06, in the bulk crystal, on HSE06's scale, with no like correction to the defect's levels": {"known_error": "G₀W₀'s edges aren't shown to be better than the hybrids'. It has no vertex terms or vibrations, its gap of Si is 1.41 eV, or 26% over the 1.12 measured at room temperature, and a start from r²SCAN made seven crystals' gaps 6 to 15% narrower.", "Si₀.₅Ge₀.₅": {"valence": -0.55, "conduction": 0.42}, "Si": {"valence": -1.06, "conduction": 0.35}}}, "lowest held charges as the Fermi level rises through the gap of Si₀.₅Ge₀.₅": {"HSE06": ["0", "−1", "−2"], "HISS": ["0", "−1", "−2"], "TASK": ["0", "−1", "−2"], "r²SCAN": ["0", "−1", "−2"]}, "charge_transition_levels": [{"charges": "+2/+1", "eV": {"HSE06": -0.41, "HISS": -0.34, "TASK": -0.51, "r²SCAN": -0.45}, "against Si₀.₅Ge₀.₅": {"under the valence edge": ["HSE06", "HISS", "TASK", "r²SCAN"]}, "in_HSE06": {"both_charges_can_be_the_lowest": true, "from the edges of Si₀.₅Ge₀.₅, eV": {"over_valence": -0.41, "under_conduction": 1.15}, "from the edges of Si, eV": {"over_valence": 0.1, "under_conduction": 1.03}, "at the fixed atoms of charge +2": {"vertical_level_eV": -0.3, "relaxation_energy_eV": 0.11}, "eV in a cell of twice the area": -0.43}}, {"charges": "+1/0", "eV": {"HSE06": -0.36, "HISS": -0.08, "TASK": -0.45, "r²SCAN": -0.39}, "against Si₀.₅Ge₀.₅": {"under the valence edge": ["HSE06", "HISS", "TASK", "r²SCAN"]}, "in_HSE06": {"both_charges_can_be_the_lowest": true, "mass_weighted_distortion_angstrom_root_u": 5.6, "from the edges of Si₀.₅Ge₀.₅, eV": {"over_valence": -0.36, "under_conduction": 1.09}, "from the edges of Si, eV": {"over_valence": 0.15, "under_conduction": 0.97}, "at the fixed atoms of charge +1": {"vertical_level_eV": -0.19, "relaxation_energy_eV": 0.17}, "eV in a cell of twice the area": -0.4}}, {"charges": "0/−1", "eV": {"HSE06": 0.23, "HISS": 0.35, "TASK": 0.13, "r²SCAN": 0.05}, "against Si₀.₅Ge₀.₅": {"in the gap": ["HSE06", "HISS", "TASK", "r²SCAN"]}, "in_HSE06": {"both_charges_can_be_the_lowest": true, "mass_weighted_distortion_angstrom_root_u": 3.5, "from the edges of Si₀.₅Ge₀.₅, eV": {"over_valence": 0.23, "under_conduction": 0.51}, "from the edges of Si, eV": {"over_valence": 0.74, "under_conduction": 0.38}, "at the fixed atoms of charge 0": {"vertical_level_eV": 0.45, "relaxation_energy_eV": 0.22}, "at the fixed atoms of charge −1": {"vertical_level_eV": 0.07, "relaxation_energy_eV": 0.15}, "eV in a cell of twice the area": 0.24}}, {"charges": "−1/−2", "eV": {"HSE06": 0.36, "HISS": 0.67, "TASK": 0.18, "r²SCAN": 0.17}, "against Si₀.₅Ge₀.₅": {"in the gap": ["HSE06", "HISS", "TASK", "r²SCAN"]}, "in_HSE06": {"both_charges_can_be_the_lowest": true, "mass_weighted_distortion_angstrom_root_u": 6.0, "note": "The two charges differ in their bonds, so the distortion and any relaxation energy include that rebonding, which may have a barrier.", "from the edges of Si₀.₅Ge₀.₅, eV": {"over_valence": 0.36, "under_conduction": 0.37}, "from the edges of Si, eV": {"over_valence": 0.88, "under_conduction": 0.25}, "at the fixed atoms of charge −1": {"vertical_level_eV": 0.73, "relaxation_energy_eV": 0.36}, "at the fixed atoms of charge −2": {"vertical_level_eV": 0.19, "relaxation_energy_eV": 0.18}, "eV in a cell of twice the area": 0.37}}], "U = E(q+1) + E(q−1) − 2E(q), in eV, by q": {"+1": {"HSE06": 0.06, "HISS": 0.26, "TASK": 0.05, "r²SCAN": 0.06}, "0": {"HSE06": 0.59, "HISS": 0.43, "TASK": 0.59, "r²SCAN": 0.43}, "−1": {"HSE06": 0.13, "HISS": 0.32, "TASK": 0.05, "r²SCAN": 0.12}}, "charge_states": [{"charge": "+2", "formation_energy_eV": {"HSE06": 4.96, "HISS": 5.25, "r²SCAN": 4.83}, "in_HSE06": {"net_spin_moment_mu_B": 0, "atoms": [{"atom": "Si183", "bonds_angstrom": {"Si173": 2.347, "Si198": 2.349, "Si193": 2.349}, "bond_angles_degrees": [110.7, 110.7, 110.7], "iao_charge": 0.04, "iao_charge_in_the_clean_stack": 0.0}, {"atom": "Si163", "bonds_angstrom": {"Si159": 2.348, "Si174": 2.35, "Si153": 2.35}, "bond_angles_degrees": [110.5, 110.7, 110.8], "iao_charge": 0.04, "iao_charge_in_the_clean_stack": 0.0}, {"atom": "Si188", "bonds_angstrom": {"Si199": 2.346, "Si171": 2.348, "Si195": 2.348}, "bond_angles_degrees": [110.6, 110.6, 110.7], "iao_charge": 0.02, "iao_charge_in_the_clean_stack": 0.0}, {"atom": "Si168", "bonds_angstrom": {"Si158": 2.346, "Si175": 2.348, "Si155": 2.349}, "bond_angles_degrees": [110.7, 110.9, 111.0], "iao_charge": 0.04, "iao_charge_in_the_clean_stack": 0.0}], "distances_across_the_defect_angstrom": {"Si183–Si163": 3.86, "Si163–Si188": 3.86, "Si183–Si188": 3.87, "Si183–Si168": 3.87, "Si163–Si168": 3.88, "Si188–Si168": 3.89}, "largest_move_of_a_host_atom_angstrom": {"within 5 Å": 0.05, "beyond": 0.02}, "localised_orbitals": [{"eV": -0.22, "spin": "both", "filling": 0.0, "share_on_the_near_atoms": 0.62, "largest_shares": {"Si168": 0.16, "Si163": 0.12, "Si183": 0.09, "Si188": 0.07}}, {"eV": -0.19, "spin": "both", "filling": 0.0, "share_on_the_near_atoms": 0.62, "largest_shares": {"Si163": 0.13, "Si168": 0.11, "Si188": 0.1, "Si183": 0.1}}, {"eV": -0.17, "spin": "both", "filling": 0.0, "share_on_the_near_atoms": 0.62, "largest_shares": {"Si188": 0.15, "Si183": 0.14, "Si163": 0.09, "Si168": 0.06}}], "included_correction_for_periodic_images_eV": 0.14, "near_atoms_angstrom": {"Si183": [-1.83, -0.61, 1.36], "Si163": [-0.62, 1.83, -1.37], "Si188": [1.83, 0.62, 1.37], "Si168": [0.61, -1.84, -1.37], "Si198": [-1.18, -2.43, 2.7], "Si193": [-2.41, 1.24, 2.69], "Si159": [1.23, 2.41, -2.69], "Si171": [3.62, 1.22, -0.03], "Si195": [2.41, -1.23, 2.7], "Si173": [-3.62, -1.21, -0.04], "Si175": [1.22, -3.62, 0.03], "Si155": [2.43, -1.18, -2.71], "Si153": [-2.43, 1.18, -2.71], "Si174": [-1.22, 3.63, 0.03], "Si158": [-1.24, -2.41, -2.7], "Si199": [1.18, 2.44, 2.71], "Si148": [1.82, 0.62, -4.09]}}, "change of HSE06's formation energy in a cell of twice the area, eV": 0.07}, {"charge": "+1", "formation_energy_eV": {"HSE06": 4.54, "HISS": 4.91, "r²SCAN": 4.38}, "in_HSE06": {"net_spin_moment_mu_B": 1, "atoms": [{"atom": "Si183", "bonds_angstrom": {"Si193": 2.365, "Si173": 2.379, "Si198": 2.448}, "bond_angles_degrees": [101.1, 102.5, 107.3], "iao_charge": -0.02, "iao_charge_in_the_clean_stack": 0.0}, {"atom": "Si163", "bonds_angstrom": {"Si174": 2.365, "Si153": 2.382, "Si159": 2.447}, "bond_angles_degrees": [101.2, 102.4, 107.5], "iao_charge": -0.02, "iao_charge_in_the_clean_stack": 0.0}, {"atom": "Si188", "bonds_angstrom": {"Si171": 2.328, "Si195": 2.33, "Si199": 2.334}, "bond_angles_degrees": [113.1, 114.8, 114.8], "iao_charge": 0.12, "iao_charge_in_the_clean_stack": 0.0}, {"atom": "Si168", "bonds_angstrom": {"Si175": 2.335, "Si155": 2.338, "Si158": 2.35}, "bond_angles_degrees": [109.5, 109.7, 109.8], "iao_charge": -0.07, "iao_charge_in_the_clean_stack": 0.0}], "distances_across_the_defect_angstrom": {"Si183–Si163": 3.12, "Si183–Si168": 3.69, "Si163–Si168": 3.71, "Si163–Si188": 3.81, "Si183–Si188": 3.82, "Si188–Si168": 4.03}, "largest_move_of_a_host_atom_angstrom": {"within 5 Å": 0.37, "beyond": 0.14}, "hirshfeld_spins": {"Si168": 0.43}, "hyperfine_couplings_MHz": [{"atom": "Si168", "isotope": "Si-29", "isotropic": -286.1, "principal_values": [-396.2, -231.5, -230.6]}, {"atom": "Si163", "isotope": "Si-29", "isotropic": -64.6, "principal_values": [-75.6, -60.2, -57.9]}, {"atom": "Si183", "isotope": "Si-29", "isotropic": -50.5, "principal_values": [-58.0, -47.9, -45.7]}, {"atom": "Si175", "isotope": "Si-29", "isotropic": -3.3, "principal_values": [-9.3, -1.3, 0.8]}], "localised_orbitals": [{"eV": -0.1, "spin": "down", "filling": 0.0, "share_on_the_near_atoms": 0.6, "largest_shares": {"Si188": 0.31}}, {"eV": -0.07, "spin": "up", "filling": 0.0, "share_on_the_near_atoms": 0.6, "largest_shares": {"Si188": 0.34}}, {"eV": 0.18, "spin": "up", "filling": 0.0, "share_on_the_near_atoms": 0.64, "largest_shares": {"Si183": 0.2, "Si163": 0.2, "Si198": 0.06, "Si159": 0.06}}], "included_correction_for_periodic_images_eV": 0.03, "near_atoms_angstrom": {"Si183": [-1.68, -0.37, 1.11], "Si163": [-0.69, 1.6, -1.09], "Si168": [0.63, -1.85, -1.36], "Si188": [1.98, 0.68, 1.47], "Si198": [-1.16, -2.28, 2.56], "Si159": [1.13, 2.3, -2.56], "Si173": [-3.59, -1.18, -0.04], "Si153": [-2.43, 1.17, -2.66], "Si193": [-2.42, 1.26, 2.66], "Si174": [-1.24, 3.62, 0.03], "Si158": [-1.2, -2.45, -2.7], "Si195": [2.43, -1.24, 2.71], "Si171": [3.66, 1.21, -0.04], "Si155": [2.43, -1.24, -2.72], "Si175": [1.24, -3.66, -0.01], "Si199": [1.18, 2.48, 2.72], "Si148": [1.8, 0.59, -4.04]}}, "change of HSE06's formation energy in a cell of twice the area, eV": 0.05}, {"charge": "0", "formation_energy_eV": {"HSE06": 4.19, "HISS": 4.83, "r²SCAN": 3.99}, "in_HSE06": {"net_spin_moment_mu_B": 0, "atoms": [{"atom": "Si183", "bonds_angstrom": {"Si173": 2.357, "Si193": 2.359, "Si198": 2.507}, "bond_angles_degrees": [99.6, 100.4, 107.5], "iao_charge": -0.01, "iao_charge_in_the_clean_stack": 0.0}, {"atom": "Si163", "bonds_angstrom": {"Si153": 2.357, "Si174": 2.359, "Si159": 2.492}, "bond_angles_degrees": [99.4, 99.6, 107.5], "iao_charge": -0.02, "iao_charge_in_the_clean_stack": 0.0}, {"atom": "Si188", "bonds_angstrom": {"Si171": 2.357, "Si195": 2.358, "Si199": 2.502}, "bond_angles_degrees": [99.8, 100.5, 107.6], "iao_charge": -0.02, "iao_charge_in_the_clean_stack": 0.0}, {"atom": "Si168", "bonds_angstrom": {"Si155": 2.355, "Si175": 2.357, "Si158": 2.489}, "bond_angles_degrees": [99.7, 100.1, 107.6], "iao_charge": -0.03, "iao_charge_in_the_clean_stack": 0.0}], "distances_across_the_defect_angstrom": {"Si183–Si163": 2.95, "Si188–Si168": 2.97, "Si163–Si188": 3.51, "Si183–Si188": 3.51, "Si183–Si168": 3.51, "Si163–Si168": 3.55}, "largest_move_of_a_host_atom_angstrom": {"within 5 Å": 0.46, "beyond": 0.17}, "localised_orbitals": [{"eV": 0.46, "spin": "both", "filling": 0.0, "share_on_the_near_atoms": 0.62, "largest_shares": {"Si188": 0.14, "Si168": 0.13, "Si183": 0.06, "Si163": 0.05}}, {"eV": 0.51, "spin": "both", "filling": 0.0, "share_on_the_near_atoms": 0.62, "largest_shares": {"Si183": 0.14, "Si163": 0.13, "Si188": 0.06, "Si168": 0.05}}], "included_correction_for_periodic_images_eV": 0.0, "near_atoms_angstrom": {"Si183": [-1.73, -0.3, 1.04], "Si188": [1.73, 0.31, 1.05], "Si163": [-0.8, 1.58, -1.03], "Si168": [0.79, -1.59, -1.04], "Si198": [-1.16, -2.25, 2.5], "Si159": [1.08, 2.29, -2.5], "Si158": [-1.09, -2.29, -2.51], "Si199": [1.16, 2.26, 2.51], "Si153": [-2.45, 1.22, -2.67], "Si155": [2.45, -1.22, -2.67], "Si173": [-3.65, -1.16, -0.03], "Si193": [-2.45, 1.26, 2.66], "Si171": [3.65, 1.17, -0.03], "Si195": [2.45, -1.25, 2.66], "Si174": [-1.27, 3.64, 0.02], "Si175": [1.28, -3.64, 0.02], "Si148": [1.8, 0.61, -4.0]}}, "change of HSE06's formation energy in a cell of twice the area, eV": 0.01, "higher_forms_without_the_electronic_search": {"HSE06": [{"eV_higher": 0.07, "net_spin_moment_mu_B": 2}], "r²SCAN": [{"eV_higher": 0.03, "net_spin_moment_mu_B": 2}, {"eV_higher": 0.07, "net_spin_moment_mu_B": 0}]}}, {"charge": "−1", "formation_energy_eV": {"HSE06": 4.41, "HISS": 5.18, "r²SCAN": 4.04}, "in_HSE06": {"net_spin_moment_mu_B": 1, "atoms": [{"atom": "Si183", "bonds_angstrom": {"Si173": 2.382, "Si193": 2.384, "Si198": 2.523}, "bond_angles_degrees": [97.3, 97.9, 105.7], "iao_charge": 0.04, "iao_charge_in_the_clean_stack": 0.0}, {"atom": "Si163", "bonds_angstrom": {"Si174": 2.377, "Si153": 2.378, "Si159": 2.508}, "bond_angles_degrees": [97.8, 97.9, 106.8], "iao_charge": 0.02, "iao_charge_in_the_clean_stack": 0.0}, {"atom": "Si188", "bonds_angstrom": {"Si171": 2.349, "Si195": 2.35, "Si199": 2.4}, "bond_angles_degrees": [103.6, 104.4, 104.5], "iao_charge": -0.15, "iao_charge_in_the_clean_stack": 0.0}, {"atom": "Si168", "bonds_angstrom": {"Si175": 2.347, "Si155": 2.351, "Si158": 2.396}, "bond_angles_degrees": [102.5, 103.2, 104.0], "iao_charge": -0.18, "iao_charge_in_the_clean_stack": 0.0}], "distances_across_the_defect_angstrom": {"Si183–Si163": 2.75, "Si188–Si168": 3.39, "Si183–Si168": 3.41, "Si183–Si188": 3.44, "Si163–Si188": 3.47, "Si163–Si168": 3.49}, "largest_move_of_a_host_atom_angstrom": {"within 5 Å": 0.56, "beyond": 0.22}, "hirshfeld_spins": {"Si188": 0.25, "Si168": 0.2, "Si199": 0.06, "Si158": 0.05}, "hyperfine_couplings_MHz": [{"atom": "Si188", "isotope": "Si-29", "isotropic": -367.7, "principal_values": [-425.9, -340.3, -336.9]}, {"atom": "Si168", "isotope": "Si-29", "isotropic": -326.9, "principal_values": [-372.0, -306.2, -302.6]}, {"atom": "Si158", "isotope": "Si-29", "isotropic": -44.2, "principal_values": [-55.6, -39.5, -37.5]}, {"atom": "Si199", "isotope": "Si-29", "isotropic": -43.7, "principal_values": [-54.8, -39.2, -37.1]}], "localised_orbitals": [{"eV": -0.3, "spin": "up", "filling": 1.0, "share_on_the_near_atoms": 0.47, "largest_shares": {"Si168": 0.08, "Si188": 0.08, "Si163": 0.05, "Si183": 0.05}}, {"eV": -0.1, "spin": "down", "filling": 1.0, "share_on_the_near_atoms": 0.6, "largest_shares": {"Si168": 0.14, "Si188": 0.11, "Si163": 0.06, "Si183": 0.05}}, {"eV": 0.05, "spin": "up", "filling": 1.0, "share_on_the_near_atoms": 0.6, "largest_shares": {"Si168": 0.17, "Si188": 0.17, "Si158": 0.05, "Si199": 0.05}}, {"eV": 0.76, "spin": "down", "filling": 0.0, "share_on_the_near_atoms": 0.6, "largest_shares": {"Si188": 0.18, "Si168": 0.15, "Si199": 0.05, "Si158": 0.04}}, {"eV": 0.85, "spin": "up", "filling": 0.0, "share_on_the_near_atoms": 0.41, "largest_shares": {"Si183": 0.1, "Si163": 0.1, "Si198": 0.05, "Si159": 0.04}}], "included_correction_for_periodic_images_eV": 0.04, "near_atoms_angstrom": {"Si183": [-1.64, -0.26, 0.96], "Si163": [-0.8, 1.51, -0.97], "Si168": [0.62, -1.67, -1.17], "Si188": [1.7, 0.5, 1.2], "Si198": [-1.13, -2.21, 2.47], "Si159": [1.07, 2.24, -2.47], "Si158": [-1.13, -2.41, -2.62], "Si199": [1.23, 2.37, 2.63], "Si193": [-2.41, 1.26, 2.63], "Si173": [-3.61, -1.16, -0.04], "Si155": [2.39, -1.27, -2.66], "Si153": [-2.45, 1.18, -2.65], "Si171": [3.63, 1.18, 0.03], "Si195": [2.46, -1.17, 2.66], "Si174": [-1.25, 3.62, 0.03], "Si175": [1.26, -3.63, -0.04], "Si148": [1.78, 0.57, -3.99]}}, "change of HSE06's formation energy in a cell of twice the area, eV": 0.02, "higher_forms_without_the_electronic_search": {"r²SCAN": [{"eV_higher": 0.04, "net_spin_moment_mu_B": 1}]}}, {"charge": "−2", "formation_energy_eV": {"HSE06": 4.78, "HISS": 5.85, "r²SCAN": 4.2}, "in_HSE06": {"net_spin_moment_mu_B": 0, "atoms": [{"atom": "Si183", "bonds_angstrom": {"Si163": 2.623, "Si198": 2.631, "Si193": 2.636}, "bond_angles_degrees": [84.9, 95.2, 179.9], "iao_charge": 0.12, "iao_charge_in_the_clean_stack": 0.0}, {"atom": "Si163", "bonds_angstrom": {"Si174": 2.357, "Si153": 2.361, "Si159": 2.435, "Si183": 2.623}, "bond_angles_degrees": [100.5, 101.4, 107.0, 107.4, 107.6, 131.2], "iao_charge": -0.09, "iao_charge_in_the_clean_stack": 0.0}, {"atom": "Si188", "bonds_angstrom": {"Si195": 2.356, "Si199": 2.357, "Si171": 2.428}, "bond_angles_degrees": [99.9, 100.7, 107.6], "iao_charge": -0.11, "iao_charge_in_the_clean_stack": 0.0}, {"atom": "Si168", "bonds_angstrom": {"Si175": 2.358, "Si158": 2.359, "Si155": 2.426}, "bond_angles_degrees": [99.9, 101.3, 108.0], "iao_charge": -0.1, "iao_charge_in_the_clean_stack": 0.0}, {"atom": "Si173", "bonds_angstrom": {"Si162": 2.356, "Si166": 2.357, "Si190": 2.427}, "bond_angles_degrees": [99.8, 100.5, 107.9], "iao_charge": -0.11, "iao_charge_in_the_clean_stack": 0.0}], "distances_across_the_defect_angstrom": {"Si183–Si163": 2.62, "Si183–Si168": 2.65, "Si183–Si188": 2.66, "Si188–Si168": 3.55, "Si163–Si168": 3.55, "Si163–Si188": 3.55}, "new_bonds_angstrom": {"Si163–Si183": 2.62}, "broken_bonds_angstrom": {"Si173–Si183": 2.66}, "largest_move_of_a_host_atom_angstrom": {"within 5 Å": 1.18, "beyond": 0.25}, "localised_orbitals": [{"eV": 0.16, "spin": "both", "filling": 1.0, "share_on_the_near_atoms": 0.55, "largest_shares": {"Si198": 0.12, "Si163": 0.12, "Si183": 0.05, "Si168": 0.05}}, {"eV": 0.21, "spin": "both", "filling": 1.0, "share_on_the_near_atoms": 0.53, "largest_shares": {"Si188": 0.1, "Si173": 0.1, "Si168": 0.09, "Si193": 0.08}}], "included_correction_for_periodic_images_eV": 0.17, "near_atoms_angstrom": {"Si183": [-0.92, -0.3, 0.68], "Si163": [-0.77, 1.61, -1.1], "Si168": [0.38, -1.75, -1.11], "Si188": [1.52, 0.5, 1.38], "Si198": [-1.07, -2.22, 2.47], "Si193": [-2.21, 1.14, 2.47], "Si173": [-3.36, -1.11, -0.02], "Si159": [1.06, 2.32, -2.55], "Si155": [2.26, -1.23, -2.56], "Si171": [3.47, 1.15, 0.08], "Si158": [-1.23, -2.47, -2.68], "Si199": [1.24, 2.42, 2.73], "Si175": [1.23, -3.65, -0.01], "Si174": [-1.26, 3.64, -0.01], "Si153": [-2.48, 1.22, -2.68], "Si195": [2.47, -1.18, 2.72], "Si148": [1.75, 0.59, -3.98], "Si162": [-3.07, -3.02, -1.36], "Si166": [-4.31, 0.58, -1.36], "Si190": [-5.3, -1.75, 1.28]}}, "change of HSE06's formation energy in a cell of twice the area, eV": 0.03, "higher_forms_without_the_electronic_search": {"r²SCAN": [{"eV_higher": 0.04, "net_spin_moment_mu_B": 0, "broken_bonds_angstrom": {"Si168–Si175": 2.67}}]}}], "charges_tried_and_not_held": {"r²SCAN": {"−3": "an electron lay in the stack's own empty states, wholly or in part", "−4": "an electron lay in the stack's own empty states, wholly or in part"}}, "agreement_of_the_functionals": {"formation_energies_of_one_sign": "5 of 5"}, "run_times": ["r²SCAN relaxation in our DFT code, 41 runs (239 to 240 atoms): 43 to 2,799 s each on 16 vCPUs (AMD EPYC, Intel Xeon, Intel Xeon 6975P-C).", "search of the defect's forms with the learned potential PET-MAD, 2 runs (239 atoms): 261 to 372 s each on 16 vCPUs (AMD EPYC).", "r²SCAN single point with a search for lower states in our DFT code, 6 runs (239 to 240 atoms): 144 to 1,180 s each on 16 vCPUs (AMD EPYC, Intel Xeon).", "r²SCAN rough single points on the proposed forms in our DFT code, 8 runs (239 atoms): 138 to 561 s each on 16 vCPUs (AMD EPYC, AMD EPYC 9R45, Intel Xeon, Intel Xeon 6975P-C).", "relaxations with a learned potential, and not DFT, 10 runs (239 atoms): 4 to 13 s each on one shared H100.", "r²SCAN relaxation in our DFT code, 29 runs (239 atoms): 11 to 39 s each on one H100.", "HSE06 relaxation in our DFT code, 2 runs (240 to 480 atoms): 14 to 33 s each on one H200.", "HSE06 single point with a search for lower states in our DFT code (240 atoms): 37 s on one H200.", "HSE06 relaxation in our DFT code, 16 runs (239 to 479 atoms): 16 to 109 s each on one H100.", "HSE06 single point with a search for lower states in our DFT code, 11 runs (239 atoms): 40 to 96 s each on one H100.", "HISS single point with a search for lower states in our DFT code, 6 runs (239 to 240 atoms): 54 to 83 s each on one H100.", "TASK single point with a search for lower states in our DFT code, 5 runs (239 atoms): 15 to 26 s each on one H100.", "TASK single point with a search for lower states in our DFT code (240 atoms): 131 s on 16 vCPUs (AMD EPYC)."]}